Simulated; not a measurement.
{"formula": "MnFe3Si4", "space_group": "R3", "property": "surface energy and work function", "of": {"face": "(1 0 -1 1)", "terminations": ["FeSi, with Si at 0.86 Å beneath it as cut", "FeSi, with MnSi at 0.92 Å beneath it as cut"]}, "method": {"name": "r²SCAN on a slab", "program": "dft", "known_error": "In our r²SCAN tests on four faces of Fe and Ni, work functions were 0.25 to 1.0 eV too low, and Fe's mean surface energy matched measurement; other magnets' are untested."}, "notes": ["The slab was started in the crystal's magnetic order, and no other was tried at the face.", "The surface stress is rough: in our test on one face of a metal, it went from 0.8 to 1.9 N/m with the mesh and the thickness.", "The moments are sizes, for each element's outermost atoms, however deep those lie. Each is within a sphere whose radius is about 0.4 of its atom's shortest bond, so a change in that bond at the face changes the value by that alone.", "The cut breaks 25.1 Fe–Si (2.25 to 2.46 Å), 15.1 Fe–Fe (2.74 to 2.78 Å), 5.0 Mn–Fe (2.71 Å) and 5.0 Mn–Si (2.50 Å) bonds per nm², for the two new faces together.", "The slab's two sides differ, so its energy and stress are their means, and any pair of numbers is in the order of the terminations.", "The slab is bare and stoichiometric. A learned potential (PET-OMat) chose its cut and starting positions, from which r²SCAN relaxed it, with its middle held. A reconstruction may have been missed, and no other thickness was tried.", "The remaining notes are on the crystal's structure and ground state.", "r²SCAN puts the magnetic metals Cr, Fe and Co too low in energy beside many of their compounds, so one that has been made can seem unstable, most of all where that element is among its competing phases.", "r²SCAN can give a metal moments that are too large, or that the real one lacks, and can choose the wrong order."], "values": {"mean_surface_energy_J_per_m2": 1.99, "work_function_eV": [4.53, 4.41], "mean_tensile_surface_stress_averaged_over_directions_N_per_m": 1.8, "outer_atoms_move_out_from_slab_middle_A": [{"Fe": -0.06, "Si": 0.11}, {"Si": 0.03, "Fe": -0.03}], "moment_within_spheres_of_topmost_atoms_μB": [{"Fe": 2.51, "Mn": 2.39}, {"Fe": 2.48, "Mn": 2.42}], "their_moment_within_spheres_in_the_crystal_μB": [{"Fe": 1.18, "Mn": 2.23}, {"Fe": 1.18, "Mn": 2.23}]}, "structure": {"cell": {"a": 6.284, "c": 7.803}, "sites": [["Mn", "3a", 0, 0, 0], ["Fe", "9b", 0.0187, 0.7545, 0.4806], ["Si", "3a", 0, 0, 0.6993], ["Si", "9b", 0.1018, 0.4007, 0.9157]], "relaxed_in": "r²SCAN", "starting_structure": "a calculated one from the Open Quantum Materials Database", "slab": {"atoms": 24, "thickness_A": 13.4, "surface_cell": {"a": 4.46, "b": 4.46, "gamma": 90.5}}}, "ground_state": {"method": "r²SCAN", "program": "dft", "energy_above_hull_meV_per_atom": 24, "magnetic_order": "ferromagnetic"}, "notes_on_the_results": {"notes": ["Another cut of this face gives 1.95 J/m², as the mean of its two sides."]}, "run_times": {"this_property": ["The learned potential PET-OMat, first guess at the structure, which DFT may not use (8 atoms): 9 s on 4 vCPUs (AMD EPYC).", "The learned potential PET-OMat, screening and relaxations of candidate slabs, 3 runs (at most 96 atoms): from 81 s (1 face) to 3.0 min (13 faces) on 16 vCPUs, summing to 5.8 min.", "r²SCAN relaxation in a fixed cell, 5 runs (spin-polarised, cell with vacuum): from 2.2 min (24 atoms, 81 k-points, 6 steps) to 8.3 min (64 atoms, 25 k-points, 9 steps) on 16 vCPUs (AMD EPYC), summing to 23 min.", "r²SCAN relaxation in a fixed cell (32 atoms, 54 k-points, spin-polarised, cell with vacuum, 6 steps): 10 s on one H100 GPU.", "r²SCAN single point, 3 runs (spin-polarised): from 6 s (8 atoms, 2,457 k-points) to 12 s (32 atoms, 117 k-points, cell with vacuum) on one H100 GPU, summing to 27 s.", "r²SCAN single point, 8 runs (spin-polarised): from 85 s (8 atoms, 2,457 k-points) to 8.7 min (64 atoms, 56 k-points, cell with vacuum) on 16 vCPUs, summing to 33 min.", "Together these used 17 vCPU-hours and 37 s of an H100.", "These runs were for 6 cuts of its faces together."]}}